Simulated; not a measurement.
{"series": "A free film of a compound in the phase polar orthorhombic (Pca2₁) with (011) faces, 12 layers of cations thick, at its crystal's own lattice, with 1 × (OH⁻ added on the polarisation's positive face and H⁺ added on its negative one) in the cell", "what_changes": "the compound", "about": "These values are gathered from the members' own records, and the series may have further members that aren't given here. A pair of members is compared in the methods that have both. The methods disagree on it if two put it in opposite orders, each by more than any stated margin, and it's otherwise too close to tell if one is within that margin. Signs are counted likewise. A percentage is null where the mean size is within the margin. Agreement between methods doesn't show that they're right.", "quantities": [{"quantity": "the mean surface energy of its two faces, against free H2O at 0 K, in J/m²", "methods_and_checks": ["Single points, in VASP unless another code is named, on r²SCAN+rVV10 structures that the learned potential PET-MAD searched, at 0 K with static nuclei. One-shot HSE06 is HSE06's energy and levels on r²SCAN+rVV10's orbitals, without self-consistency. It hasn't been checked against measurements. A search with twice the effort, from another seed, found a lower form, by over 0.02 J/m², in 3 of 34 films with an ending or moved ions that keep their phase. The largest gain was 0.09 J/m², or 8% of their mean surface energy. The records give the forms so found, but a film with no such start may have missed as much."], "members": [{"member": "HfO2", "note": "The bare film that its change counts from is only metastable, 0.36 J/m² over one that has left the phase, in r²SCAN+rVV10.", "r²SCAN+rVV10": 1.478, "r²SCAN": 1.246, "PBEsol": 1.15, "LDA": 1.311, "one-shot HSE06": 1.137}, {"member": "ZrO2", "note": "The bare film that its change counts from is only metastable, 0.49 J/m² over one that has left the phase, in r²SCAN+rVV10.", "r²SCAN+rVV10": 1.343, "r²SCAN": 1.13, "PBEsol": 1.052, "LDA": 1.213, "one-shot HSE06": 1.054}, {"member": "Hf0.5Zr0.5O2", "note": "The bare film that its change counts from lies on another cut of the crystal, so that change includes rearranging the film from one cut to the other. The bare film that its change counts from is only metastable, 0.46 J/m² over one that has left the phase, in r²SCAN+rVV10.", "r²SCAN+rVV10": 1.399, "r²SCAN": 1.177, "PBEsol": 1.091, "LDA": 1.251, "one-shot HSE06": 1.086}], "agreement": {"margin": 0.02, "all methods": {"on_each_member's_sign": {"agree": 3, "disagree": 0}, "on_each_pair's_order": {"agree": 3, "disagree": 0}}, "r²SCAN against r²SCAN+rVV10": {"on_each_member's_sign": {"agree": 3, "disagree": 0}, "on_each_pair's_order": {"agree": 3, "disagree": 0}, "mean_difference": -0.222, "mean_absolute_difference_as_percent_of_the_mean_size": 15.8, "mean_absolute_difference_in_changes_between_members_as_percent_of_their_mean_size": 14.1}, "PBEsol against r²SCAN+rVV10": {"on_each_member's_sign": {"agree": 3, "disagree": 0}, "on_each_pair's_order": {"agree": 3, "disagree": 0}, "mean_difference": -0.309, "mean_absolute_difference_as_percent_of_the_mean_size": 22.0, "mean_absolute_difference_in_changes_between_members_as_percent_of_their_mean_size": 27.4}, "LDA against r²SCAN+rVV10": {"on_each_member's_sign": {"agree": 3, "disagree": 0}, "on_each_pair's_order": {"agree": 3, "disagree": 0}, "mean_difference": -0.148, "mean_absolute_difference_as_percent_of_the_mean_size": 10.5, "mean_absolute_difference_in_changes_between_members_as_percent_of_their_mean_size": 27.4}, "one-shot HSE06 against r²SCAN+rVV10": {"on_each_member's_sign": {"agree": 3, "disagree": 0}, "on_each_pair's_order": {"agree": 3, "disagree": 0}, "mean_difference": -0.314, "mean_absolute_difference_as_percent_of_the_mean_size": 22.3, "mean_absolute_difference_in_changes_between_members_as_percent_of_their_mean_size": 38.5}}}, {"quantity": "the film's energy over the compound's usual crystal, against free H2O at 0 K, in meV per cation", "methods_and_checks": ["Single points, in VASP unless another code is named, on r²SCAN+rVV10 structures that the learned potential PET-MAD searched, at 0 K with static nuclei. One-shot HSE06 is HSE06's energy and levels on r²SCAN+rVV10's orbitals, without self-consistency. It hasn't been checked against measurements. A search with twice the effort, from another seed, found a lower form, by over 0.02 J/m², in 3 of 34 films with an ending or moved ions that keep their phase. The largest gain was 0.09 J/m², or 8% of their mean surface energy. The records give the forms so found, but a film with no such start may have missed as much."], "members": [{"member": "HfO2", "note": "The bare film that its change counts from is only metastable, 0.36 J/m² over one that has left the phase, in r²SCAN+rVV10.", "r²SCAN+rVV10": 330.3, "r²SCAN": 302.3, "PBEsol": 282.1, "LDA": 301.8, "one-shot HSE06": 291.6}, {"member": "ZrO2", "note": "The bare film that its change counts from is only metastable, 0.49 J/m² over one that has left the phase, in r²SCAN+rVV10.", "r²SCAN+rVV10": 299.1, "r²SCAN": 272.4, "PBEsol": 259.3, "LDA": 278.9, "one-shot HSE06": 269.7}, {"member": "Hf0.5Zr0.5O2", "note": "The bare film that its change counts from lies on another cut of the crystal, so that change includes rearranging the film from one cut to the other. The bare film that its change counts from is only metastable, 0.46 J/m² over one that has left the phase, in r²SCAN+rVV10.", "r²SCAN+rVV10": 311.4, "r²SCAN": 284.1, "PBEsol": 267.9, "LDA": 287.1, "one-shot HSE06": 277.8}], "agreement": {"margin": 3.0, "all methods": {"on_each_member's_sign": {"agree": 3, "disagree": 0}, "on_each_pair's_order": {"agree": 3, "disagree": 0}}, "r²SCAN against r²SCAN+rVV10": {"on_each_member's_sign": {"agree": 3, "disagree": 0}, "on_each_pair's_order": {"agree": 3, "disagree": 0}, "mean_difference": -27.3, "mean_absolute_difference_as_percent_of_the_mean_size": 8.7, "mean_absolute_difference_in_changes_between_members_as_percent_of_their_mean_size": 4.2}, "PBEsol against r²SCAN+rVV10": {"on_each_member's_sign": {"agree": 3, "disagree": 0}, "on_each_pair's_order": {"agree": 3, "disagree": 0}, "mean_difference": -43.8, "mean_absolute_difference_as_percent_of_the_mean_size": 14.0, "mean_absolute_difference_in_changes_between_members_as_percent_of_their_mean_size": 26.9}, "LDA against r²SCAN+rVV10": {"on_each_member's_sign": {"agree": 3, "disagree": 0}, "on_each_pair's_order": {"agree": 3, "disagree": 0}, "mean_difference": -24.3, "mean_absolute_difference_as_percent_of_the_mean_size": 7.8, "mean_absolute_difference_in_changes_between_members_as_percent_of_their_mean_size": 26.6}, "one-shot HSE06 against r²SCAN+rVV10": {"on_each_member's_sign": {"agree": 3, "disagree": 0}, "on_each_pair's_order": {"agree": 3, "disagree": 0}, "mean_difference": -33.9, "mean_absolute_difference_as_percent_of_the_mean_size": 10.8, "mean_absolute_difference_in_changes_between_members_as_percent_of_their_mean_size": 29.8}}}, {"quantity": "the film's gap, in eV", "methods_and_checks": ["Single points, in VASP unless another code is named, on r²SCAN+rVV10 structures that the learned potential PET-MAD searched, at 0 K with static nuclei. One-shot HSE06 is HSE06's energy and levels on r²SCAN+rVV10's orbitals, without self-consistency. The crystals' ionisation energies in HSE06, one-shot or self-consistent, against 9 from photoemission on oxides and GaN: 7% off on average (our mark is 10%), and 3 are too large in size; the changes between them are 71% off (mark 50%), and 24 of 27 go the right way. This missed our marks. A search with twice the effort, from another seed, found a lower form, by over 0.02 J/m², in 3 of 34 films with an ending or moved ions that keep their phase. The largest gain was 0.09 J/m², or 8% of their mean surface energy. The records give the forms so found, but a film with no such start may have missed as much. With hydrogen on the faces, the levels depend on which of several nearly tied arrangements is lowest. In 33 of our first 94 watered films with several forms, those within 0.1 eV of each other differed by over 0.5 eV in the vacuum's step, and by up to 1.9 eV, or 30% of an ionisation energy. One-shot gaps are wider than self-consistent ones by 10% in TiO2, 32% in CeO2, and within 5% of them in our other compounds that had both."], "members": [{"member": "HfO2", "note": "The bare film that its change counts from is only metastable, 0.36 J/m² over one that has left the phase, in r²SCAN+rVV10.", "r²SCAN+rVV10": 3.91, "one-shot HSE06": 5.0}, {"member": "ZrO2", "note": "The bare film that its change counts from is only metastable, 0.49 J/m² over one that has left the phase, in r²SCAN+rVV10.", "r²SCAN+rVV10": 3.69, "one-shot HSE06": 4.88}, {"member": "Hf0.5Zr0.5O2", "note": "The bare film that its change counts from lies on another cut of the crystal, so that change includes rearranging the film from one cut to the other. The bare film that its change counts from is only metastable, 0.46 J/m² over one that has left the phase, in r²SCAN+rVV10.", "r²SCAN+rVV10": 3.83, "one-shot HSE06": 5.02}], "agreement": {"margin": 0.05, "one-shot HSE06 against r²SCAN+rVV10": {"on_each_member's_sign": {"agree": 3, "disagree": 0}, "on_each_pair's_order": {"agree": 2, "disagree": 0, "too_close_to_tell": 1}, "mean_difference": 1.16, "mean_absolute_difference_as_percent_of_the_mean_size": 30.4, "mean_absolute_difference_in_changes_between_members_as_percent_of_their_mean_size": 45.5}}}, {"quantity": "the crystal's ionisation energy through the film's faces, as their mean, in eV", "methods_and_checks": ["Single points, in VASP unless another code is named, on r²SCAN+rVV10 structures that the learned potential PET-MAD searched, at 0 K with static nuclei. One-shot HSE06 is HSE06's energy and levels on r²SCAN+rVV10's orbitals, without self-consistency. The crystals' ionisation energies in HSE06, one-shot or self-consistent, against 9 from photoemission on oxides and GaN: 7% off on average (our mark is 10%), and 3 are too large in size; the changes between them are 71% off (mark 50%), and 24 of 27 go the right way. This missed our marks. A search with twice the effort, from another seed, found a lower form, by over 0.02 J/m², in 3 of 34 films with an ending or moved ions that keep their phase. The largest gain was 0.09 J/m², or 8% of their mean surface energy. The records give the forms so found, but a film with no such start may have missed as much. With hydrogen on the faces, the levels depend on which of several nearly tied arrangements is lowest. In 33 of our first 94 watered films with several forms, those within 0.1 eV of each other differed by over 0.5 eV in the vacuum's step, and by up to 1.9 eV, or 30% of an ionisation energy. One-shot gaps are wider than self-consistent ones by 10% in TiO2, 32% in CeO2, and within 5% of them in our other compounds that had both."], "members": [{"member": "HfO2", "note": "The bare film that its change counts from is only metastable, 0.36 J/m² over one that has left the phase, in r²SCAN+rVV10.", "r²SCAN+rVV10": 6.83, "one-shot HSE06": 7.59}, {"member": "ZrO2", "note": "The bare film that its change counts from is only metastable, 0.49 J/m² over one that has left the phase, in r²SCAN+rVV10.", "r²SCAN+rVV10": 6.67, "one-shot HSE06": 7.42}, {"member": "Hf0.5Zr0.5O2", "note": "The bare film that its change counts from lies on another cut of the crystal, so that change includes rearranging the film from one cut to the other. The bare film that its change counts from is only metastable, 0.46 J/m² over one that has left the phase, in r²SCAN+rVV10.", "r²SCAN+rVV10": 6.76, "one-shot HSE06": 7.51}], "agreement": {"margin": 0.05, "one-shot HSE06 against r²SCAN+rVV10": {"on_each_member's_sign": {"agree": 3, "disagree": 0}, "on_each_pair's_order": {"agree": 3, "disagree": 0}, "mean_difference": 0.753, "mean_absolute_difference_as_percent_of_the_mean_size": 11.2, "mean_absolute_difference_in_changes_between_members_as_percent_of_their_mean_size": 6.2}}}, {"quantity": "the energy of the change from the bare film, against free H2O at 0 K, in eV for each pair of charges", "methods_and_checks": ["Single points, in VASP unless another code is named, on r²SCAN+rVV10 structures that the learned potential PET-MAD searched, at 0 K with static nuclei. One-shot HSE06 is HSE06's energy and levels on r²SCAN+rVV10's orbitals, without self-consistency. It hasn't been checked against measurements. A search with twice the effort, from another seed, found a lower form, by over 0.02 J/m², in 3 of 34 films with an ending or moved ions that keep their phase. The largest gain was 0.09 J/m², or 8% of their mean surface energy. The records give the forms so found, but a film with no such start may have missed as much."], "members": [{"member": "HfO2", "note": "The bare film that its change counts from is only metastable, 0.36 J/m² over one that has left the phase, in r²SCAN+rVV10.", "r²SCAN+rVV10": -3.894, "r²SCAN": -3.701, "PBEsol": -3.556, "LDA": -3.876, "one-shot HSE06": -3.414}, {"member": "ZrO2", "note": "The bare film that its change counts from is only metastable, 0.49 J/m² over one that has left the phase, in r²SCAN+rVV10.", "r²SCAN+rVV10": -3.824, "r²SCAN": -3.642, "PBEsol": -3.497, "LDA": -3.912, "one-shot HSE06": -3.416}, {"member": "Hf0.5Zr0.5O2", "note": "The bare film that its change counts from lies on another cut of the crystal, so that change includes rearranging the film from one cut to the other. The bare film that its change counts from is only metastable, 0.46 J/m² over one that has left the phase, in r²SCAN+rVV10.", "r²SCAN+rVV10": -4.087, "r²SCAN": -3.881, "PBEsol": -3.758, "LDA": -4.174, "one-shot HSE06": -3.585}], "agreement": {"margin": 0.03, "all methods": {"on_each_member's_sign": {"agree": 3, "disagree": 0}, "on_each_pair's_order": {"agree": 2, "disagree": 1}}, "r²SCAN against r²SCAN+rVV10": {"on_each_member's_sign": {"agree": 3, "disagree": 0}, "on_each_pair's_order": {"agree": 3, "disagree": 0}, "mean_difference": 0.194, "mean_absolute_difference_as_percent_of_the_mean_size": 4.9, "mean_absolute_difference_in_changes_between_members_as_percent_of_their_mean_size": 9.1}, "PBEsol against r²SCAN+rVV10": {"on_each_member's_sign": {"agree": 3, "disagree": 0}, "on_each_pair's_order": {"agree": 3, "disagree": 0}, "mean_difference": 0.331, "mean_absolute_difference_as_percent_of_the_mean_size": 8.4, "mean_absolute_difference_in_changes_between_members_as_percent_of_their_mean_size": 4.2}, "LDA against r²SCAN+rVV10": {"on_each_member's_sign": {"agree": 3, "disagree": 0}, "on_each_pair's_order": {"agree": 2, "disagree": 1}, "mean_difference": -0.0523, "mean_absolute_difference_as_percent_of_the_mean_size": 1.6, "mean_absolute_difference_in_changes_between_members_as_percent_of_their_mean_size": 40.3}, "one-shot HSE06 against r²SCAN+rVV10": {"on_each_member's_sign": {"agree": 3, "disagree": 0}, "on_each_pair's_order": {"agree": 2, "disagree": 0, "too_close_to_tell": 1}, "mean_difference": 0.463, "mean_absolute_difference_as_percent_of_the_mean_size": 11.8, "mean_absolute_difference_in_changes_between_members_as_percent_of_their_mean_size": 35.7}}}, {"quantity": "the mean surface stress, in N/m", "methods_and_checks": ["Single points, in VASP unless another code is named, on r²SCAN+rVV10 structures that the learned potential PET-MAD searched, at 0 K with static nuclei. One-shot HSE06 is HSE06's energy and levels on r²SCAN+rVV10's orbitals, without self-consistency. It hasn't been checked against measurements. A search with twice the effort, from another seed, found a lower form, by over 0.02 J/m², in 3 of 34 films with an ending or moved ions that keep their phase. The largest gain was 0.09 J/m², or 8% of their mean surface energy. The records give the forms so found, but a film with no such start may have missed as much."], "members": [{"member": "HfO2", "note": "The bare film that its change counts from is only metastable, 0.36 J/m² over one that has left the phase, in r²SCAN+rVV10.", "r²SCAN+rVV10": 2.02}, {"member": "ZrO2", "note": "The bare film that its change counts from is only metastable, 0.49 J/m² over one that has left the phase, in r²SCAN+rVV10.", "r²SCAN+rVV10": 1.89}, {"member": "Hf0.5Zr0.5O2", "note": "The bare film that its change counts from lies on another cut of the crystal, so that change includes rearranging the film from one cut to the other. The bare film that its change counts from is only metastable, 0.46 J/m² over one that has left the phase, in r²SCAN+rVV10.", "r²SCAN+rVV10": 1.89}]}, {"quantity": "the vacuum's level beside the polarisation's negative face, over that beside its positive one, in eV", "methods_and_checks": ["Single points, in VASP unless another code is named, on r²SCAN+rVV10 structures that the learned potential PET-MAD searched, at 0 K with static nuclei. One-shot HSE06 is HSE06's energy and levels on r²SCAN+rVV10's orbitals, without self-consistency. It hasn't been checked against measurements. A search with twice the effort, from another seed, found a lower form, by over 0.02 J/m², in 3 of 34 films with an ending or moved ions that keep their phase. The largest gain was 0.09 J/m², or 8% of their mean surface energy. The records give the forms so found, but a film with no such start may have missed as much. With hydrogen on the faces, the levels depend on which of several nearly tied arrangements is lowest. In 33 of our first 94 watered films with several forms, those within 0.1 eV of each other differed by over 0.5 eV in the vacuum's step, and by up to 1.9 eV, or 30% of an ionisation energy."], "members": [{"member": "HfO2", "note": "The bare film that its change counts from is only metastable, 0.36 J/m² over one that has left the phase, in r²SCAN+rVV10.", "r²SCAN+rVV10": -1.48, "r²SCAN": -1.5, "PBEsol": -1.31, "LDA": -1.24}, {"member": "ZrO2", "note": "The bare film that its change counts from is only metastable, 0.49 J/m² over one that has left the phase, in r²SCAN+rVV10.", "r²SCAN+rVV10": -1.25, "r²SCAN": -1.26, "PBEsol": -1.08, "LDA": -1.04}, {"member": "Hf0.5Zr0.5O2", "note": "The bare film that its change counts from lies on another cut of the crystal, so that change includes rearranging the film from one cut to the other. The bare film that its change counts from is only metastable, 0.46 J/m² over one that has left the phase, in r²SCAN+rVV10.", "r²SCAN+rVV10": -1.38, "r²SCAN": -1.4, "PBEsol": -1.22, "LDA": -1.16}], "agreement": {"margin": 0.05, "all methods": {"on_each_member's_sign": {"agree": 3, "disagree": 0}, "on_each_pair's_order": {"agree": 3, "disagree": 0}}, "r²SCAN against r²SCAN+rVV10": {"on_each_member's_sign": {"agree": 3, "disagree": 0}, "on_each_pair's_order": {"agree": 3, "disagree": 0}, "mean_difference": -0.0167, "mean_absolute_difference_as_percent_of_the_mean_size": 1.2, "mean_absolute_difference_in_changes_between_members_as_percent_of_their_mean_size": 4.3}, "PBEsol against r²SCAN+rVV10": {"on_each_member's_sign": {"agree": 3, "disagree": 0}, "on_each_pair's_order": {"agree": 3, "disagree": 0}, "mean_difference": 0.167, "mean_absolute_difference_as_percent_of_the_mean_size": 12.2, "mean_absolute_difference_in_changes_between_members_as_percent_of_their_mean_size": 4.3}, "LDA against r²SCAN+rVV10": {"on_each_member's_sign": {"agree": 3, "disagree": 0}, "on_each_pair's_order": {"agree": 3, "disagree": 0}, "mean_difference": 0.223, "mean_absolute_difference_as_percent_of_the_mean_size": 16.3, "mean_absolute_difference_in_changes_between_members_as_percent_of_their_mean_size": 13.0}}}, {"quantity": "the polar shift in the film's middle, as a percentage of the crystal's", "methods_and_checks": ["Single points, in VASP unless another code is named, on r²SCAN+rVV10 structures that the learned potential PET-MAD searched, at 0 K with static nuclei. One-shot HSE06 is HSE06's energy and levels on r²SCAN+rVV10's orbitals, without self-consistency. It hasn't been checked against measurements. A search with twice the effort, from another seed, found a lower form, by over 0.02 J/m², in 3 of 34 films with an ending or moved ions that keep their phase. The largest gain was 0.09 J/m², or 8% of their mean surface energy. The records give the forms so found, but a film with no such start may have missed as much. With hydrogen on the faces, the levels depend on which of several nearly tied arrangements is lowest. In 33 of our first 94 watered films with several forms, those within 0.1 eV of each other differed by over 0.5 eV in the vacuum's step, and by up to 1.9 eV, or 30% of an ionisation energy."], "members": [{"member": "HfO2", "note": "The bare film that its change counts from is only metastable, 0.36 J/m² over one that has left the phase, in r²SCAN+rVV10.", "r²SCAN+rVV10": 103.0}, {"member": "ZrO2", "note": "The bare film that its change counts from is only metastable, 0.49 J/m² over one that has left the phase, in r²SCAN+rVV10.", "r²SCAN+rVV10": 103.0}, {"member": "Hf0.5Zr0.5O2", "note": "The bare film that its change counts from lies on another cut of the crystal, so that change includes rearranging the film from one cut to the other. The bare film that its change counts from is only metastable, 0.46 J/m² over one that has left the phase, in r²SCAN+rVV10.", "r²SCAN+rVV10": 103.0}]}]}